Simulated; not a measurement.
{"formula": "Pb2WO5", "space_group": "C2/m", "property": "Seebeck coefficient against doping and temperature", "of": {"carriers": "electrons"}, "method": {"name": "Boltzmann equation at a constant relaxation time, on HSE06's bands with spin–orbit coupling, as our own script fitted them to its levels and r²SCAN's", "program": "The DFT code and BoltzTraP2 26.3.1", "known_error": "In our only tests with gaps over 1 eV in r²SCAN, on three oxides and TiCoSb, whose gaps reach 2.2 eV, it fell short of all 14 measured coefficients, typically by a third."}, "notes": ["BoltzTraP2 interpolated the bands from 217 k-points that symmetry leaves distinct, and misses further points near the edges by about 1 meV.", "Each mass is that of one parabolic band with as many electrons and the same conductivity or Seebeck coefficient.", "The values without an axis are for grains of all orientations side by side. In so low a symmetry the axes are the conductivity's principal ones, which are found anew at each doping and temperature.", "While one sign of carrier conducts, the coefficient depends on how the relaxation time changes with energy, and not on its length. The second set of values has scattering in proportion to the density of states, which in doped crystals missed measurements by more, nearly always falling short, and sometimes had the wrong sign.", "The highest power factor is sought among the dopings of 10¹⁷ to 10²¹ per cm³ that give the coefficient the carriers' own sign, and leave the Fermi level within 0.5 eV of the gap.", "Doping only moves the Fermi level in the static crystal's bands, which is crude at 10²¹ per cm³. Phonon drag and polarons are left out, and whether the crystal can be so doped or so heated isn't calculated.", "The remaining notes are on the crystal's structure and ground state.", "In a wide-gap oxide of Ti, V, Nb, Ta, Mo or W, the gap in r²SCAN is typically 0 to 15% below the measured edge of absorption, by our tests.", "With spin–orbit coupling a gap in r²SCAN is usually too narrow, so it needn't be nearer the real one than the gap without."], "values": {"net_doping_per_cm3": [1e+18, 1e+19, 1e+20, 1e+21], "seebeck_coefficient_microvolt_per_K": {"300 K": [-533, -336, -148, -29], "600 K": [-612, -414, -219, -54], "900 K": [-654, -456, -260, -78]}, "seebeck_coefficient_with_scattering_by_density_of_states_microvolt_per_K": {"300 K": [-499, -303, -119, -10], "600 K": [-572, -374, -180, -17], "900 K": [-612, -413, -217, -33]}, "seebeck_coefficient_by_axis_microvolt_per_K": {"best conducting": {"300 K": [-531, -334, -146, -32], "600 K": [-609, -411, -218, -55], "900 K": [-653, -455, -258, -77]}, "second": {"300 K": [-533, -336, -149, -30], "600 K": [-614, -416, -223, -57], "900 K": [-658, -460, -264, -79]}, "third": {"300 K": [-541, -344, -155, -15], "600 K": [-611, -412, -215, -40], "900 K": [-646, -448, -250, -73]}}, "conductivity_over_relaxation_time_1e18_per_ohm_m_s": {"300 K": [0.028, 0.28, 2.8, 22], "600 K": [0.027, 0.27, 2.6, 20], "900 K": [0.024, 0.23, 2.3, 17]}, "conductivity_over_relaxation_time_by_axis_1e18_per_ohm_m_s": {"best conducting": {"300 K": [0.039, 0.39, 3.8, 29], "600 K": [0.036, 0.36, 3.5, 26], "900 K": [0.031, 0.31, 3.0, 22]}, "second": {"300 K": [0.034, 0.34, 3.4, 29], "600 K": [0.033, 0.32, 3.2, 26], "900 K": [0.029, 0.29, 2.9, 22]}, "third": {"300 K": [0.012, 0.12, 1.2, 7.8], "600 K": [0.012, 0.12, 1.1, 7.2], "900 K": [0.01, 0.1, 0.97, 6.3]}}, "fermi_level_above_the_conduction_band_bottom_eV": {"300 K": [-0.1, -0.04, 0.04, 0.25], "600 K": [-0.25, -0.13, 0.0, 0.24], "900 K": [-0.42, -0.24, -0.05, 0.21]}, "conductivity_mass_in_electron_masses": {"300 K": [0.99, 0.99, 1.0, 1.3], "600 K": [1.1, 1.1, 1.1, 1.4], "900 K": [1.2, 1.2, 1.2, 1.7]}, "seebeck_mass_in_electron_masses": {"300 K": [1.4, 1.4, 1.3, 0.97], "600 K": [1.2, 1.2, 1.2, 0.92], "900 K": [1.2, 1.2, 1.1, 0.9]}, "highest_power_factor_over_relaxation_time_1e10_W_per_m_K2_s": {"300 K": 6.2, "600 K": 14, "900 K": 19}, "doping_at_that_power_factor_per_cm3": {"300 K": 1e+20, "600 K": 2e+20, "900 K": 3e+20}, "seebeck_coefficient_at_that_power_factor_microvolt_per_K": {"300 K": -151, "600 K": -162, "900 K": -177}, "gap_of_these_bands_eV": 3.88}, "structure": {"cell": {"a": 14.28, "b": 5.835, "c": 7.381, "beta": 113.32}, "sites": [["Pb", "4i", 0.0111, 0, 0.253], ["Pb", "4i", 0.3649, 0, 0.8864], ["W", "4i", 0.3315, 0, 0.3396], ["O", "4g", 0, 0.2471, 0], ["O", "4i", 0.2008, 0, 0.304], ["O", "4i", 0.411, 0, 0.599], ["O", "8j", 0.1446, 0.2568, 0.7801]], "relaxed_in": "r²SCAN", "starting_structure": "a calculated one from the Materials Project"}, "ground_state": {"method": "r²SCAN", "program": "dft", "energy_above_hull_meV_per_atom": 5, "magnetic_order": "none"}, "notes_on_the_results": {"notes": ["The bands are r²SCAN's, corrected by a fit to HSE06's own levels at 37 k-points. Near the edges the fit misses a point that is left out of it by about 2 meV, on average.", "The bands have a gap of 3.88 eV, against a gap of 3.25 eV in r²SCAN with spin–orbit coupling.", "Within 0.3 eV of their bottom, the conduction bands have minima at the zone-boundary point k = (1, 0, −0.5) (one valley). Here k is in the reciprocal axes of the conventional cell. Valleys with a barrier of under 15 meV between them count as one."]}, "run_times": {"this_property": ["r²SCAN+SOC single point with band energies, 7 runs (16 atoms, 36 k-points): from 12 s (bands at 7 k-points) to 46 s (bands at 88 k-points) on 16 vCPUs (AMD EPYC), summing to 2.9 min.", "Gaussian-process model of a hybrid's correction to the bands, 3 runs: 1 to 2 s each on 4 vCPUs (Intel Xeon), summing to 5 s.", "HSE06+SOC single point with band energies, 2 runs (16 atoms, 16 k-points, light settings): 1.9 min (bands at 12 k-points) and 3.2 min (bands at 18 k-points) on 16 vCPUs.", "BoltzTraP2, band interpolation and Boltzmann transport (16 atoms, 8 bands, 217 irreducible k-points): 6 s on 4 vCPUs (Intel Xeon).", "BoltzTraP2, band interpolation and search for valleys (16 atoms, 8 bands, 217 irreducible k-points): 3 s on 4 vCPUs (Intel Xeon).", "Together these used 2.1 vCPU-hours."]}}